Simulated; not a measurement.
{"formula": "Pd3Te2", "space_group": "Cmcm", "property": "dilute substitutional solute", "of": {"solute": "Cu"}, "method": {"name": "r²SCAN supercell, relaxed in a fixed cell and corrected for its strain", "program": "dft", "known_error": "In pure non-magnetic metals, plain r²SCAN missed 22 measured heats of solution by 0.13 eV on average and up to 0.5, 32 changes of volume by 0.6 Å³ and up to 3.8, with transition metals' the worst, and 18 bindings with a vacancy by 0.07 eV and up to 0.2, and all three heats at saturation were 0.3 to 0.7 eV too high; no compound was checked."}, "notes": ["One atom of Cu took the place of one of Pd or Te in a supercell of 60 atoms that repeats every 11.7 Å, and the atoms were relaxed in the fixed cell. Each of four unlike sites was calculated.", "An element's sites are numbered in the order in which the structure lists them.", "The values leave out spin–orbit coupling.", "The remaining notes are on the crystal's structure and ground state.", "A real form can lie above another if it is made at high pressure or temperature. DFT can also misrank two forms, as r²SCAN puts rutile above anatase, and hcp Co above bcc."], "structure": {"cell": {"a": 3.895, "b": 12.776, "c": 7.969}, "sites": [["Pd", "4c", 0, 0.4666, 0.25], ["Pd", "8f", 0, 0.3371, 0.5684], ["Te", "4a", 0, 0, 0], ["Te", "4c", 0, 0.2587, 0.25]], "relaxed_in": "r²SCAN", "starting_structure": "a calculated one from the Materials Project"}, "values": {"replaces": "Pd", "site": ["Pd", "4c", 0, 0.4666, 0.25], "heat_of_solution_from_its_element_eV": 0.33, "chemical_potential_of_the_replaced_atom_for_that_heat_from_its_element_eV": -0.27, "heat_of_solution_at_saturation_eV": 0.37, "change_of_volume_Å3_per_solute_atom": -1.4}, "ground_state": {"method": "r²SCAN", "program": "dft", "energy_above_hull_meV_per_atom": 63, "magnetic_order": "none"}, "notes_on_the_results": {"notes": ["Its heat of solution on Pd1 is 0.33 eV, counted from fcc Cu (space group Fm-3m). That is for the growth of the host that favours the solute most, with a chemical potential, counted from the element at 0 K, of −0.27 eV for Pd, in equilibrium with solid PdTe from the Materials Project. The heat would be 0.39 eV on Pd2, 0.58 eV on Te1 and 0.90 eV on Te2, in the growth that favours each. At saturation the heat on Pd1 is 0.37 eV, with chemical potentials, counted from the elements at 0 K, of −0.04 eV for Cu and −0.27 eV for Pd, in equilibrium with solid PdTe from the Materials Project and solid PdCu₃ from the Materials Project. The higher the heat at saturation, the less dissolves.", "With the Cu on Pd1, relaxing moves the nearest atoms: 5 Te by under 0.01 Å on average; 4 Pd by 0.05 Å inwards on average. The Cu ends 0.06 Å off the site, and as nearest neighbours has 5 Te at 2.67 to 2.82 Å and 4 Pd at 2.77 to 3.04 Å. By the cell's stress and the host's bulk modulus, each atom of Cu would shrink the crystal by 1.4 Å³, or 7% of a mean atom's volume. The Cu has next to no moment.", "On Pd2 the Cu would change the volume by −0.9 Å³, and has 5 Pd at 2.73 to 3.35 Å and 5 Te at 2.73 to 2.84 Å. On Te1 it would change the volume by −11.0 Å³, and has 8 Pd at 2.66 to 2.82 Å. On Te2 it would change the volume by −11.9 Å³, and has 7 Pd at 2.57 to 2.66 Å.", "No site between the atoms was calculated. Each cell was relaxed again after the Cu had been pushed 0.3 Å off its place, so that no symmetry could hold it. That gained no more than 0.02 eV. A lower form may still have been missed. Zero-point motion and the entropy of vibrations are left out.", "The remaining notes are on the crystal's structure and ground state.", "The crystal lies 63 meV per atom above another structure of this formula, one from OQMD in space group R32."]}, "run_times": {"this_property": ["Choice of a supercell: 2 s on 16 vCPUs (AMD EPYC).", "r²SCAN single point (10 atoms, 750 k-points): 13 s on 16 vCPUs (AMD EPYC).", "r²SCAN single point, 10 runs: from 9 s (10 atoms, 750 k-points) to 5.2 min (60 atoms, 5×5×5 k-mesh) on 16 vCPUs, summing to 16 min.", "r²SCAN relaxation in a fixed cell, 12 runs (60 atoms, 16 k-points): from 28 s to 2.9 min (both of those: 5 steps) on 16 vCPUs, summing to 17 min.", "Together these used 8.8 vCPU-hours.", "Its runs, timed or not, include those on the perfect crystal, but not any shared ones behind its elements' energies and its competing phases."]}}